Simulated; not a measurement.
{"formula": "BaFeCoP2", "space_group": "I-4m2", "property": "magnetic moments under pressure", "method": {"name": "r²SCAN, from cells of slightly less and more volume with the shape and atoms relaxed, at 0 K", "program": "dft", "known_error": "In our tests of r²SCAN on three strongly magnetic metals, the net moment's fall with pressure was within 12% of the measured one in two of them, but three times too small in YFe₂, and in 29 crystals whose d ln m/d ln V was 1 or more, another meta-GGA found no magnetic order in half, and typically differed by a factor of two in the rest."}, "notes": ["The remaining notes are on the crystal's structure and ground state.", "r²SCAN puts the magnetic metals Cr, Fe and Co too low in energy beside many of their compounds, so one that has been made can seem unstable, most of all where that element is among its competing phases.", "r²SCAN can give a metal moments that are too large, or that the real one lacks, and can choose the wrong order."], "caution": "The crystal's structure or ground state is in some doubt; see the notes after the results.", "structure": {"cell": {"a": 3.835, "c": 12.481}, "sites": [["Ba", "2a", 0, 0, 0], ["Fe", "2c", 0, 0.5, 0.25], ["Co", "2d", 0, 0.5, 0.75], ["P", "4e", 0, 0, 0.3417]], "relaxed_in": "r²SCAN", "starting_structure": "a calculated one from the Open Quantum Materials Database"}, "values": {"log_moment_slope_with_log_volume": 3.15, "hydrostatic_bulk_modulus_GPa": 67.6}, "ground_state": {"method": "r²SCAN", "program": "dft", "energy_above_hull_meV_per_atom": 18, "magnetic_order": "antiferromagnetic", "kind_of_order_is_decided_in_this_method": false}, "notes_on_the_results": {"notes": ["With 2% less and more volume (steps of 0.02 in ln V), and the shape and atoms relaxed, in the same magnetic order, the pressure changes by +1.38 and −1.32 GPa, which is a bulk modulus of 67.6 GPa. Each 1% of volume changes a by 0.35% and c by 0.29%.", "The integral of the spin density's size, which is 0.71 μB per atom, changes by −6.92% when squeezed and by +5.69% when stretched, so d ln m/d ln V is 3.15.", "The remaining notes are on the crystal's structure and ground state.", "The magnetic order is undecided, since the lowest states are too close to rank with confidence."]}, "run_times": {"this_property": ["r²SCAN relaxation in a fixed cell, 6 runs (10 atoms, 504 k-points, spin-polarised): from 23 s (1 step) to 2.4 min (3 steps) on 16 vCPUs (AMD EPYC), summing to 5.0 min."]}}